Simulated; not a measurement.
{"film": "amorphous Ga–Sn oxide (Ga:Sn = 1:1)", "defect": "one added H", "series": "Added H atoms in amorphous Ga–Sn oxide (Ga:Sn = 1:1), from site to site", "method": "Plane-wave PAW DFT in our DFT code, at the one k-point (¼, ¼, ¼) and at the film's own fixed lattice. r²SCAN found the structures, with the middle of a smooth cutoff at 330 eV in the searches and then at 540 eV. HSE06, DD-PBE0 and HISS are single points at those structures, at 510 eV. DD-PBE0 has 1/ε∞ = 0.279 of exact exchange, by the film's calculated ε∞, and HISS is a double range-separated hybrid. An even number of electrons was relaxed without spin, and then tested for a lower magnetic state in r²SCAN, but in the hybrids only at saddles with a narrow gap. \"HSE06, relaxed\" is no single point, but has each structure converged again in HSE06. At each charge DFT relaxed starting structures about the site, and for a full shell that stayed there a learned potential proposed more. The lowest form at the site was taken, which needn't be the lowest in the cell. Where hops were searched, it then settled, step by step, into any lower minimum that it reaches with its electrons kept, either over less than 0.2 eV or, if that minimum is no hop away, by a way no higher than its lowest hop. Values are for the settled form unless they say otherwise. H was searched throughout one sphere, of radius 3.5 Å about an O, so its forms lie at different places. At +1 it's a hydroxyl. At −1 it was searched as H⁻ on metal, and separately as a hydroxyl beside two electrons that metals trap within 4.2 Å of the H, and a level takes the lower of those in each method unless it says otherwise. That second search mostly began by drawing two metals together as the O between them made way, or by making room for a lone pair on any Sn, Sb or Ge. It had no learned potential, hops or settling, so how fast its form arises is unknown, and charge 0 wasn't started from it. A formation energy has the Fermi level at the conduction edge, counts O from ½O₂ and H from ½H₂ at rest, and has Kumagai and Oba's correction for a charge's images. A level (q/q′) is the Fermi level at which those charges tie. Levels are counted from the same method's conduction edge in the perfect cell, with its atoms at rest, so a negative one is in the gap and a positive one in the band. That edge is at Γ, from a 2×2×2 mesh. Electrons that spread over more than a quarter of the atoms are the band's, and give no value. Atoms' shares and charges, lengths and harmonic wavenumbers are r²SCAN's. A free energy adds the ideal gas and three modes for each atom that comes or goes, and no other change in the film's vibrations or edges. To see whether the glass itself had relaxed, each full shell's form was undone, with any missing O put back in the best of up to 25 holes. A form one hop away wasn't, and may include such a gain. It's the end of one of the lowest few hops, and others may end lower. A metal counts as bonded to O and to H within 2.35 and 2.2 Å for Ga and 2.6 and 2.35 Å for Sn. A bond to O is broken or made if it passes that by 0.15 Å on both sides. Coordinates are in Å from the O, the vacant site, the H or the middle of two H.", "film's_making": "The film is modelled by 6 cubic and periodic cells of 154 atoms, with no surface and no hydrogen of their own. They're fully oxidised (Ga at +3, Sn at +4), so no cation dopes them, and they have no carriers. A learned potential cooled each from a melt, at 30 K/ps from 1,900 to 700 K, at no pressure. Its cations began mixed at random, and cells so small can't show whether they would separate. r²SCAN relaxed the cells to zero pressure, though a cube keeps a shear stress, mostly of 1 to 2 GPa, and aged them: it put a vacancy (neutral, and +2) or a proton at each O, or a hydride beside each metal atom, relaxed, undid that and relaxed again, and kept forms that were over 0.04 eV lower with no O–O or metal–metal bond. A wider search can still find lower ones. A sputtered or ALD film isn't made so, and its structure may differ.", "known_errors": "A random sample of defects was repeated, across some tens of amorphous oxides of In or Sn with various other cations. At the same structures, 34 r²SCAN levels differed in VASP by 0.03 eV, and 70 formation energies by 0.05 (root mean squares; 2 and 4% of the gap). From each method's conduction edge, 136 levels lay on average 0.53 eV higher in r²SCAN than in the RPA with G₀W₀'s edge, and 0.38 higher in HSE06 (20 and 14% of G₀W₀'s gap). DD-PBE0's and HISS's differed from the RPA's by 2 and 4% of it (root mean squares), though their gaps are 19 and 23% wider. None of those was a one-electron level, or that of a hydroxyl's own search. At 16 sites in ten oxides with other cations than In, Ga and Zn, about 50% more starts were added to r²SCAN's search for a hydroxyl at −1. Fourteen kept their energy within 0.05 eV. One came out 0.09 eV higher, and one 0.74 lower, which lowers its level by about a third of r²SCAN's gap. The following tests are of the same methods in amorphous In–Ga–Zn oxides. At 34 sites r²SCAN's search was repeated with twice the effort and another seed. Of their 60 forms, 49 kept their energy within 0.05 eV. Seven came out lower, by up to 0.4 eV (about 30% of r²SCAN's gap), and four higher, by up to 0.75. Forms in five compositions were relaxed again in cells eight times as large, in r²SCAN at the lower cutoff and with no new search. Some bare vacancies then gave their electrons to the band, and fell by 0.4 to 1.5 eV (30% of r²SCAN's gap or more), so the small cell can hold forms that a film wouldn't. They were all three neutral ones whose filled level lay within 0.3 eV of the conduction edge, three of 13 from there to 0.7, and seven of nine at +1 within 0.6, but none of 13 deeper forms. With electrons kept at the defect, 39 levels moved by 0.05 eV (root mean square; 4% of that gap), and 81 formation energies by 0.06, but 20 others, in which more than five atoms move over 0.5 Å, by 0.18 (15%). Those tests were made before the hydroxyl was searched at −1. With about twice the starts its energy stayed within 0.05 eV at 17 of 24 sites, fell at six, by up to 0.3 eV (about 25% of r²SCAN's gap), and rose at one, by 0.4. A site then also starts from the whole cell's other minima, which lowered about one in eight, by a median of 0.3 eV and up to 1.2. Others may be missed by as much. In cells eight times as large, 20 forms with two electrons trapped beside one H were relaxed again too. Five of the nine whose filled level lay over r²SCAN's conduction edge or within 0.3 eV of it gave them to the band, but none of 11 deeper ones. With their electrons kept, their levels moved by 0.05 eV (root mean square; 3% of r²SCAN's gap). With the hydroxyl, 13 r²SCAN levels differed in VASP by 0.02 eV (2% of the gap), and 11 lay on average 0.57 eV over the RPA's, HSE06's 0.36 over, DD-PBE0's 0.04 under and HISS's 0.06 over (19, 12, 1 and 2% of G₀W₀'s gap). The correction for images puts its whole charge at the H, which by a model of two point charges lowers its level by about 0.02 eV.", "lab_check": "Nothing that this method gives for defects in this film has been checked against measurements. Against six measured amorphous oxides with Sn or Mg, HSE06's gaps were on average 31% too narrow, and HISS's and DD-PBE0's 12 and 15% off (root mean squares). What follows is of the same method in oxides of In, Ga and Zn alone. We found no measured thermodynamic level or formation energy of this defect in an amorphous film, so those and their trends with composition are unchecked. r²SCAN and HSE06 make H a shallow donor in crystalline ZnO, In₂O₃ and β-Ga₂O₃, as H or muonium is observed to be, while DD-PBE0 and HISS put its (+1/−1) level 0.3 eV under β-Ga₂O₃'s conduction edge. In dense amorphous InGaZnO₄ each method makes the lowest H⁺ stabler than the lowest H⁻ up to the conduction edge, in all eight cells, and in HSE06 no neutral atom was stable at any of 58 sites, as measured carriers and muons imply. A hydroxyl beside two trapped electrons, which was searched after that check, is stabler than the cell's lowest H⁺ at the edge in one of them in DD-PBE0 and HISS, and in none in r²SCAN or HSE06. With no bar set, H⁻'s filled level there (at the 50 or so sites where it stood out from the valence band) was on average 27% shallower in HSE06 than a measured state that grows with H but may be OH's, and 3 to 6% deeper in HISS and DD-PBE0. Five of hydrogen's harmonic wavenumbers in crystalline ZnO and In₂O₃ were 5.3% from measured ones in r²SCAN (root mean square, with the stretches' anharmonicity taken out), which just misses our bar of 5%. HSE06's gap of amorphous InGaZnO₄ is 21% under measured ones, and DD-PBE0's and HISS's are 8 to 9% over.", "cell": {"atoms": "Ga28 Sn28 O98", "side_Å": 12.47, "film's_density_g/cm³": 5.95}, "site": "cell 3, site 57, an O that was chosen at random, apart from its cell's others", "cell's_gap_eV": {"r²SCAN": 1.61, "HSE06": 2.68, "DD-PBE0": 3.67, "HISS": 3.67, "HSE06, relaxed": 2.75}, "calculated_static_permittivity_in_the_correction": 12.2, "charges": [{"charge": "+1", "starting_structures": "62, of which 11 went to another place or bonding", "hydrogen_is": "a hydroxyl", "hydrogen": [{"nearest_O_Å": 0.977, "next_O_Å": 1.89, "between_those_O_Å": 2.73, "nearest_O's_metals": "Ga at 2.00 Å (5 O), Sn at 2.04 Å (5 O)", "Bader_charge_e": 0.61}], "from_the_chosen_site_Å": 2.58, "film's_change": {"furthest_move": "Ga by 0.35 Å", "bonds_made": "1 Ga–O"}, "atoms_within_3.5_Å_xyz": "H 0.00 0.00 0.00; O -0.05 -0.03 -0.98; O 0.21 -1.10 1.52; Ga -1.40 -1.47 -1.34; Sn 1.90 -0.34 -1.49; O 2.45 0.10 0.41; Ga -0.51 0.30 2.55; O -2.65 -0.53 -0.35; O -0.84 2.01 1.65; Ga 1.97 -1.57 1.17; O -0.87 -2.84 -0.12; O 1.92 -2.23 -0.63; O 1.17 1.23 2.83; O -2.24 -0.51 2.42; Ga -0.43 -2.89 1.70; O -0.67 -1.39 -3.02; Ga -3.11 1.33 -0.39", "H's_wavenumbers_cm⁻¹": [3535, 1152, 630], "formation_energy_eV": {"r²SCAN": -1.18, "HSE06": -1.03, "DD-PBE0": -0.62, "HISS": -0.69, "HSE06, relaxed": -0.97}, "of_which_the_images'_correction_in_r²SCAN_eV": 0.13}, {"charge": "0", "searched_without": "any start from the hydroxyl beside trapped electrons, which with one electron may be a form too, and the lowest", "starting_structures": "2, of which 1 trapped their charge elsewhere in the film and 1 gave electrons to the conduction band", "no_form": "r²SCAN found none here, and the hybrids weren't tried."}, {"charge": "−1", "searched_as": "H⁻ on metal", "starting_structures": "45, of which 10 went to another place or bonding and 14 gave electrons to the conduction band", "hydrogen_is": "H on metal", "hydrogen": [{"nearest_O_Å": 2.399, "its_metals": "Ga at 1.57 Å (3 O), Sn at 1.98 Å (5 O)", "Bader_charge_e": -0.42}], "from_the_chosen_site_Å": 3.41, "film's_change": {"furthest_move": "O by 1.82 Å", "move_over_0.5_Å": "2 O and 1 Sn", "bonds_broken": "1 Ga–O", "bonds_made": "1 Sn–O"}, "atoms_within_3.5_Å_xyz": "H 0.00 0.00 0.00; Ga -0.47 -0.93 1.18; Sn 0.19 -0.51 -1.91; O -0.87 1.08 -1.96; O 1.13 -1.53 1.86; O 1.69 -1.80 -1.27; O -1.44 -2.39 0.62; O -1.67 -0.23 2.33; O -2.12 1.97 0.65; O -3.04 -0.31 -0.29; O 2.01 0.52 -2.28; O -1.42 -1.92 -2.03; Sn -2.72 1.54 -1.29; Ga -3.06 0.56 1.39", "H's_wavenumbers_cm⁻¹": [1922, 879, 666], "formation_energy_eV": {"r²SCAN": 1.45, "HSE06": 1.34, "DD-PBE0": 0.88, "HISS": 0.8, "HSE06, relaxed": 1.29}, "of_which_the_images'_correction_in_r²SCAN_eV": 0.11, "a_lower_form_one_hop_away": {"hop": "from H on metal to a hydroxyl", "barrier_in_r²SCAN_eV": 0.65, "formation_energy_eV": {"r²SCAN": 0.1, "HSE06": -0.15, "DD-PBE0": -0.6, "HISS": -0.66, "HSE06, relaxed": -0.19}}, "to_add_for_a_free_energy_eV": {"for its H, against 0.05 bar of H₂": {"100 °C": 0.33}}}, {"charge": "−1", "searched_as": "a hydroxyl beside two trapped electrons", "starting_structures": "109, of which 31 went to another place or bonding, 41 gave electrons to the conduction band and 11 trapped their charge elsewhere in the film", "hydrogen_is": "a hydroxyl", "hydrogen": [{"nearest_O_Å": 0.97, "next_O_Å": 2.24, "between_those_O_Å": 3.19, "nearest_O's_metals": "Ga at 1.80 Å (4 O)", "Bader_charge_e": 0.59}], "trapped_electrons": {"of_the_highest_filled_level": "Sn with 5 O has 20% (and gains 0.70 e), Sn with 5 O has 12% (and gains 0.34 e)", "closest_of_those_metals": "Sn–Sn at 2.76 Å, against 4.50 in the perfect film"}, "from_the_chosen_site_Å": 2.99, "film's_change": {"furthest_move": "Sn by 1.69 Å", "move_over_0.5_Å": "1 Sn and 2 O", "bonds_broken": "1 Ga–O and 1 Sn–O", "bonds_made": "1 Ga–O"}, "atoms_within_3.5_Å_xyz": "H 0.00 0.00 0.00; O -0.28 -0.35 0.86; O 0.16 0.83 -2.07; Ga -1.44 -1.71 0.59; O -1.21 -2.01 -1.21; O 2.52 0.42 -0.73; O 1.55 -1.72 -1.66; Ga 1.68 -0.04 -2.54; O 2.52 -0.56 1.78; Sn 2.87 -1.47 -0.06; Ga 0.40 2.61 -1.87; O 1.65 -2.89 1.02; O -3.06 -1.09 1.29; O -3.28 -0.20 -1.19", "H's_wavenumbers_cm⁻¹": [3659, 952, 613], "trapped_electrons'_Kohn–Sham_level_eV": {"r²SCAN": -0.37, "HSE06": -1.02, "DD-PBE0": -1.92, "HISS": -1.65, "HSE06, relaxed": -1.13}, "formation_energy_eV": {"r²SCAN": 0.13, "HSE06": -0.09, "DD-PBE0": -0.51, "HISS": -0.44, "HSE06, relaxed": -0.15}, "of_which_the_images'_correction_in_r²SCAN_eV": 0.07, "to_add_for_a_free_energy_eV": {"for its H, against 0.05 bar of H₂": {"100 °C": 0.44}}, "relaxed_at_+1,_in_r²SCAN_at_the_lower_cutoff": {"over_the_form_given_at_+1_eV": 0.01, "film's_furthest_atom_from_its_first_place_Å": 0.88}}], "level_(+1/−1)_from_the_conduction_edge_eV": {"r²SCAN": 0.66, "HSE06": 0.47, "DD-PBE0": 0.05, "HISS": 0.13, "HSE06, relaxed": 0.41}, "that_level_with_each_form_at_−1_eV": {"searched as H⁻ on metal": {"r²SCAN": 1.32, "HSE06": 1.18, "DD-PBE0": 0.75, "HISS": 0.74, "HSE06, relaxed": 1.13}, "searched as a hydroxyl beside two trapped electrons": {"r²SCAN": 0.66, "HSE06": 0.47, "DD-PBE0": 0.05, "HISS": 0.13, "HSE06, relaxed": 0.41}}, "that_level_with_the_lower_forms_one_hop_away_eV": {"r²SCAN": 0.64, "HSE06": 0.44, "DD-PBE0": 0.01, "HISS": 0.01, "HSE06, relaxed": 0.39}, "stable_charge_at_the_conduction_edge,_before_any_hop": {"r²SCAN": "+1", "HSE06": "+1", "DD-PBE0": "+1", "HISS": "+1", "HSE06, relaxed": "+1"}, "those_methods_agree_on_it": true, "notes": ["In the first form at −1, the film doesn't go back once the defect is undone, but in r²SCAN stays 1.28 eV over where it began.", "In the second form at −1, the film doesn't go back once the defect is undone, but in r²SCAN stays 0.22 eV over where it began."], "note_on_the_runs": "A run of rough relaxations has up to four, with the time of all and the steps of the longest.", "run_times": ["rough r²SCAN relaxations of a search, in our DFT code, 63 runs (154 to 155 atoms): 70 to 2,170 s each on 4 vCPUs (AMD EPYC, Intel Xeon).", "relaxations with a learned potential, and not DFT, 2 runs (155 atoms): 5 to 6 s each on one shared H100.", "r²SCAN relaxation and single point, in our DFT code, 6 runs (154 to 155 atoms): 178 to 306 s each on 8 vCPUs (AMD EPYC, Intel Xeon, Intel Xeon 6975P-C).", "single points in HSE06, DD-PBE0, HISS, with the search for lower states, in our DFT code, 3 runs (155 atoms): 40 to 42 s each on one H100.", "HSE06 relaxation and single point, in our DFT code, 3 runs (155 atoms): 21 to 23 s each on one H100.", "r²SCAN force constants by finite differences, in our DFT code, 3 runs (155 atoms): 152 to 342 s each on 8 vCPUs (AMD EPYC).", "the molecule H₂ in each method, in our DFT code (2 atoms): 52 s on one H200.", "single points in HSE06, DD-PBE0, HISS, with the search for lower states, in our DFT code (154 atoms): 1,341 s on 16 vCPUs (Intel Xeon).", "HSE06 relaxation and single point, in our DFT code (154 atoms): 311 s on 16 vCPUs (AMD EPYC).", "single points in r²SCAN, HSE06, DD-PBE0, HISS, with the search for lower states, in our DFT code (154 atoms): 5,116 s on 32 vCPUs (Intel Xeon).", "single points in HSE06, with the search for lower states, in our DFT code (154 atoms): 36 s on one H100."]}